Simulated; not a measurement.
{"formula": "SrIrZn2", "space_group": "Cmcm", "property": "relaxed structure and formation energy", "method": {"name": "r²SCAN", "program": "our DFT code", "known_error": "On alloys and other crystals with few anions or none in our tests, it missed measured formation enthalpies by 0.05 eV per atom and volumes by 1.5% on average. Its competing phases and elements may have used any of our builds. Put on one zero, their energies agreed within 0.13 meV per atom in nine of ten, but about one magnetic run in fifty ended in another state."}, "notes": ["A learned potential took the relaxation's first steps, and DFT finished it. No distortion of lower symmetry was looked for, except any that an order of spins or orbitals brings, so the crystal may be unstable against one.", "The values with spin–orbit coupling rest on a further run, with no atom moved. All the others leave it out. In our tests on six compounds, our DFT code and VASP differed by 0.01 eV per atom on average in the coupling's effect on the formation energy.", "The hull is built from a list of measured and predicted phases of these elements, in the same method. Most of those were relaxed by a learned potential and then loosely by DFT, which in a few left the potential's cell as it was.", "In our tests the cohesive energies of 22 transition metals missed by 0.4 eV per atom on average, and a compound carries its elements' errors in proportion.", "The states at the Fermi level are averaged over about 0.1 eV.", "The formation energy is relative to fcc Sr (ferromagnetic in r²SCAN, unlike the real metal; the moments lower that metal by about 8 meV per Sr atom), fcc Ir and hcp Zn.", "Our list of phases has no other structure of this formula, so none was compared."], "values": {"formation_energy_eV_per_atom": -0.352, "energy_above_hull_meV_per_atom": 25, "cohesive_energy_eV_per_atom": 3.32, "band_gap_eV": 0.0, "states_at_fermi_level_per_eV_per_atom": 0.55, "unenhanced_sommerfeld_coefficient_mJ_per_K2_per_mol_of_atoms": 1.29, "density_g_per_cm3": 7.98, "volume_Å3_per_atom": 21.36, "magnetic_order": "none", "formation_energy_with_spin_orbit_eV_per_atom": -0.336, "band_gap_with_spin_orbit_eV": 0.0, "states_at_fermi_level_with_spin_orbit_per_eV_per_atom": 0.58, "dimensions_of_bonding": 3, "is_polar": false, "nearest_neighbours_Å": {"Ir–Zn": 2.55, "Sr–Ir": 3.09}, "neighbours": {"Sr": "3 Ir (1 at 3.09 and 2 at 3.21 Å), 10 Zn (2 at 3.26, 4 at 3.41 and 4 at 3.59 Å) and 2 Sr at 3.89 Å", "Ir": "6 Zn at 2.55 Å and 3 Sr (1 at 3.09 and 2 at 3.21 Å)", "Zn": "3 Ir at 2.55 Å, 3 Zn (1 at 2.75 and 2 at 2.78 Å) and 5 Sr (1 at 3.26, 2 at 3.41 and 2 at 3.59 Å)"}, "lowest_mixture_of_other_formulas": [{"formula": "SrIrZn3", "space_group": "P4/nmm", "share_of_atoms": 0.781, "formation_energy_eV_per_atom": -0.379, "structure_is_from": "OQMD"}, {"formula": "Sr3Ir3Zn", "space_group": "Cmcm", "share_of_atoms": 0.219, "formation_energy_eV_per_atom": -0.37, "structure_is_from": "Alexandria"}], "energy_above_that_mixture_meV_per_atom": 25}, "structure": {"cell": {"a": 4.181, "b": 11.062, "c": 7.39}, "sites": [["Sr", "4c", 0, 0.0544, 0.25], ["Ir", "4c", 0, 0.7751, 0.25], ["Zn", "8f", 0, 0.3214, 0.0638]], "relaxed_in": "r²SCAN", "before_relaxation": {"source": "a calculated one from the Alexandria database", "space_group": "Cmcm", "cell": {"a": 4.235, "b": 11.127, "c": 7.368}, "sites": [["Sr", "4c", 0, 0.0582, 0.25], ["Ir", "4c", 0, 0.7786, 0.25], ["Zn", "8f", 0, 0.3288, 0.0623]]}}, "notes_on_the_results": {"notes": ["The relaxed crystal is itself among the listed phases, one from Alexandria.", "No lower state came from starting with parallel or opposed spins."]}, "run_times": {"relaxation_and_ground_state": ["The learned potential PET-MAD, first guess at the structure, which DFT may not use (8 atoms): 15 s on 4 vCPUs (AMD EPYC).", "Our DFT code, r²SCAN single point, 8 runs (8 atoms): from 11 s (300 k-points, light settings) to 26 s (240 k-points, spin-polarised, light settings) on 4 vCPUs (AMD EPYC), summing to 2.5 min.", "Our DFT code, r²SCAN single point, 4 runs (16 atoms, spin-polarised, light settings): from 8 s (120 k-points) to 15 s (150 k-points) on 16 vCPUs (AMD EPYC), summing to 49 s.", "Our DFT code, r²SCAN relaxation, 2 runs (8 atoms, 5 steps): 8 s (240 k-points) and 15 s (540 k-points) on 16 vCPUs (AMD EPYC).", "Our DFT code, r²SCAN single point with band energies (8 atoms, 300 k-points, bands at 244 k-points): 12 s on 16 vCPUs (AMD EPYC).", "Our DFT code, r²SCAN single point with density of states (8 atoms, 108 k-points, 864-point k-mesh for the density of states): 23 s on 4 vCPUs (AMD EPYC).", "Our DFT code, r²SCAN+SOC single point with density of states (8 atoms, 108 k-points, 864-point k-mesh for the density of states): 30 s on 16 vCPUs (AMD EPYC).", "Together these used 43 vCPU-minutes."]}}